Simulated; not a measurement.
{"formula": "GdMnO3", "space_group": "Pnma", "property": "sound speeds, the Debye temperature, and rough estimates of the thermal conductivity", "method": {"name": "Christoffel's equation for sound, starting from the crystal as relaxed in r²SCAN", "program": "VASP 6.6.1", "run_in": "r²SCAN", "by_quantity": ["Debye temperature, longitudinal speed of sound, transverse speed of sound: r²SCAN, from the elastic constants"], "in_general": "The elastic constants, from strained cells in the ground state's own method, give the speeds and the Debye temperature. Cahill's model gives the conductivity of a glass, and Slack's formula a rough one for the crystal, with no scattering calculated and the anharmonicity guessed from Poisson's ratio. In our test on 51 measured crystals, with r²SCAN's elastic constants, Slack's was typically off by a factor of 2.6, either way. The ground state's own program gives the stresses. Our own scripts fit the elastic constants to them, and apply the published formulas."}, "structure": {"cell": {"a": 5.832, "b": 7.454, "c": 5.331}, "sites": [["Gd", "4c", 0.0786, 0.25, 0.4832], ["Mn", "4a", 0, 0, 0], ["O", "4c", 0.468, 0.25, 0.6043], ["O", "8d", 0.1775, 0.5506, 0.7064]], "relaxed_in": "r²SCAN", "starting_structure": "a measured one from the Crystallography Open Database"}, "values": {"longitudinal_sound_speed_of_a_polycrystal_in_km/s": 5.91, "shear_sound_speed_of_a_polycrystal_in_km/s": 3.12, "Debye_mean_of_the_sound_speeds_in_km/s": 3.47, "highest_sound_speed_in_any_direction_in_km/s": 6.43, "lowest_sound_speed_in_any_direction_in_km/s": 2.44, "acoustic_impedance_of_a_polycrystal_in_MRayl": 44.1, "Debye_temperature_from_the_elastic_constants_in_K": 457, "least_lattice_thermal_conductivity_at_300_K_by_Cahill's_model_in_W/(m_K)": 1.12, "lattice_thermal_conductivity_at_300_K_by_Slack's_formula_in_W/(m_K)": 4.8}, "notes_on_the_results": {"notes": ["Sound, from the elastic constants by VASP's r²SCAN: in a polycrystal 5.91 km/s lengthwise and 3.12 in shear, from a bulk modulus of 164 GPa, a shear modulus of 72.8 GPa and a density of 7.46 g/cm³. Its acoustic impedance is 44.1 MRayl.", "The three waves' speeds in km/s are 5.03, 3.59 and 3.25 along a; 6.35, 3.59 and 3.32 along b; 5.95, 3.32 and 3.25 along c. Over all directions they range from 2.44 to 6.43.", "Debye temperature: 457 K, from a mean speed of 3.47 km/s, which is over the single crystal's directions and weights the slowest waves most.", "Cahill's model gives 1.12 W/(m K) at 300 K for the conductivity that its lattice would have as a glass, which is roughly the least that it could have.", "Slack's formula gives 4.8 W/(m K) at 300 K, for 20 atoms in the primitive cell and a Grüneisen parameter of 1.81, which is only guessed from Poisson's ratio, 0.31. No scattering of phonons was calculated."]}, "run_times": {"this_calculation": ["The learned potential PET-OMat, finite-difference Hessian to precondition DFT's relaxation, 7 runs (20 atoms): 10 to 14 s each on 4 vCPUs (AMD EPYC), summing to 79 s.", "VASP, r²SCAN relaxation in a fixed cell for the elastic constants, 7 runs (20 atoms, 880 k-points, spin-polarised): from 2.1 h (2 steps) to 5.3 h (4 steps) on 32 vCPUs, summing to 29 h.", "Together these used 923 vCPU-hours."]}}